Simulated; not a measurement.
{"formula": "AgMgF3", "space_group": "Pnma", "property": "band gap", "method": {"name": "HSE06, without phonons or spin–orbit coupling, but for the values that name the coupling", "program": "dft", "known_error": "In our tests on ten ionic halides to which it gave 4 to 6 eV, HSE06 was 1.1 to 2.6 eV narrower than the measured band gap."}, "notes": ["The change that spin–orbit coupling makes to the gap is from HSE06 made self-consistent with it."], "values": {"band_gap_eV": 4.26, "gap_type": "direct", "valence_top_at": "Γ", "conduction_bottom_at": "Γ", "least_direct_gap_eV": 4.26, "band_gap_with_spin_orbit_eV": 4.11, "least_direct_gap_with_spin_orbit_eV": 4.11}, "structure": {"cell": {"a": 5.539, "b": 7.773, "c": 5.53}, "sites": [["Ag", "4c", 0.015, 0.25, 0.5044], ["Mg", "4a", 0, 0, 0], ["F", "4c", 0.4925, 0.25, 0.4299], ["F", "8d", 0.2307, 0.5364, 0.2694]], "relaxed_in": "r²SCAN", "starting_structure": "a calculated one from the Alexandria database"}, "ground_state": {"method": "r²SCAN", "program": "dft", "energy_above_hull_meV_per_atom": 0, "band_gap_eV": 2.75, "magnetic_order": "none"}, "run_times": {"this_property": ["HSE06 single point with band energies, 2 runs (20 atoms): 29 s (32 k-points, bands at 1 k-point) and 35 s (24 k-points, bands at 5 k-points) on 16 vCPUs (AMD EPYC).", "r²SCAN+SOC single point with band energies (20 atoms, 24 k-points, with a search for the band edges over many further k-points): 15 s on 16 vCPUs (AMD EPYC).", "HSE06+SOC single point (20 atoms, 24 k-points): 1.9 min on 16 vCPUs (AMD EPYC).", "Together these used 51 vCPU-minutes."]}}